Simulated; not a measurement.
{"formula": "TiNb2Mo", "space_group": "P4/mmm", "property": "optical response and colour of a metal", "method": {"name": "r²SCAN", "program": "dft", "known_error": "In our tests on 21 metals, its reflectance near 633 nm missed the measured one by 4 percentage points in the median, but by 19 to 28 in copper, TiN and AuAl₂, and in an earlier test by 38 in VN."}, "notes": ["The spectrum is that of independent particles, without local fields or spin–orbit coupling. The free electrons' damping isn't calculated, but taken as 0.1 eV. The transitions between bands are smeared by 0.1 eV, and their lifetimes, which would smooth peaks and dips, are left out.", "A reflectance is a flat surface's at normal incidence, and the colour is that of its mirror reflection in daylight. They and ε are means over polarisations. The film is free-standing and has that mean ε, and the sunlight is AM1.5G. The sphere is far smaller than the wavelength, and a value for a range is a mean over photon energy.", "These are the figures of the magnetic order that is given, and can change much with that order. The plasma energy and colour can be far off if the moments are false.", "The lowest plasmon is taken as the first energy at which ε₁ rises through zero with an ε₂ under 2, or under 5 if that zero is sharp. The strongest peak of energy loss can lie far higher. Over 8 eV ε₁ often grazes zero, so the plasmon can be many eV wide, and another zero could have counted. Its energy hasn't been tested against measurement."], "caution": "The crystal's structure or ground state is in some doubt; see the notes after the results.", "values": {"unscreened_plasma_energy_of_free_electrons_eV": 5.34, "least_unscreened_plasma_energy_over_polarisations_eV": 4.28, "polarisation_of_plasmon_and_onset": "across c", "lowest_plasmon_eV": 10.48, "interband_onset_eV": null, "reflectance_percent": {"450 nm": 57, "550 nm": 56, "633 nm": 58, "650 nm": 58}, "permittivity_at_633_nm": {"ε1": -1.8, "ε2": 24}, "interband_ε2": {"0.5 eV": 135, "0.75 eV": 57, "1 eV": 30, "1.25 eV": 24, "1.5 eV": 27, "2 eV": 24, "3 eV": 19, "5 eV": 19}, "plasmonic_quality_−ε1/ε2_at_633_nm": 0.08, "colour_CIELAB": {"L*": 80, "a*": 1, "b*": -1, "C*": 2}, "sunlight_absorbed_by_an_opaque_piece_percent": 34, "daylight_through_a_10_nm_film_percent": 18, "width_of_hyperbolic_range_eV": 0.0, "absorption_of_a_small_sphere_in_water_um2_per_um3": {"400 to 700 nm": 12, "700 to 1350 nm": 4.4}, "mean_interband_ε2_from_800_to_2500_nm": 46}, "structure": {"cell": {"a": 3.219, "c": 6.609}, "sites": [["Ti", "1a", 0, 0, 0], ["Nb", "2h", 0.5, 0.5, 0.2631], ["Mo", "1b", 0, 0, 0.5]], "relaxed_in": "r²SCAN", "starting_structure": "a calculated one from the Alexandria database"}, "ground_state": {"method": "r²SCAN", "program": "dft", "energy_above_hull_meV_per_atom": 42, "magnetic_order": "antiferromagnetic", "kind_of_order_is_decided_in_this_method": false}, "notes_on_the_results": {"notes": ["The free electrons' plasma energy is 5.34 eV (5.8 across c and 4.3 along c). The plasmon is given for light polarised across c, where the crystal conducts best. That polarisation's ε₁ first rises through zero at 2.17 eV, but with an ε₂ of 21 that is too damped to count as a plasmon. The lowest zero that is sharp, or has little loss, is the plasmon at 10.48 eV.", "Up to 8 eV, the mean ε₂ of the transitions between bands has a local peak of 21 at 4.0 eV. For light polarised across c, the ε₂ of the transitions between bands is already over 1 at 0.3 eV, the lowest energy that is looked at, so no onset is given. A clear window, in which it stays under 1 just above the plasmon, is looked for only where the plasmon lies under 5 eV.", "At 633 nm, depending on the polarisation, it reflects 56% across c and 61% along c, a contrast of 5 points.", "The absorption of a small sphere of it in water has no strong, clear peak between 0.5 and 5 eV, but rises to 25 μm² per μm³ by 5 eV. The sphere's plasmon needs ε₁ near −3.5 and a small ε₂.", "From 2.18 eV to 2.58 eV, ε₁ is negative for one polarisation and positive for another, and that is the widest of several such stretches. But to count as hyperbolic it has to be larger in size than ε₂ in both, and no such range is 0.05 eV wide. Within that stretch it comes nearest at 2.34 eV, where ε is 1.5 + 22i across c and −1.7 + 25i along c.", "The remaining notes are on the crystal's structure and ground state.", "Another structure of this formula, one from Alexandria in space group Immm, lies 26 meV per atom below the crystal.", "The magnetic order is undecided, since the lowest states are too close to rank with confidence. DFT often gives a metal weak moments that the real one lacks, so this one's may not be real."]}, "run_times": {"this_property": ["r²SCAN single point with independent-particle optics (8 atoms, 1,728 k-points, 136 bands, k·p interpolation between the k-points, spin-polarised): 1.7 min on 16 vCPUs (Intel Xeon)."]}}